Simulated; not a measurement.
{"formula": "MgNiPdF6", "space_group": "P4_2nm", "property": "infrared spectrum", "method": {"name": "r²SCAN+U (U = 2.4 eV on Ni), from the harmonic vibrations at Γ and the Born charges, with those charges from Berry phases, and with the electronic permittivity in HSE06", "program": "dft", "known_error": "In our tests of r²SCAN on 200 measured infrared and Raman lines of 41 crystals, half of the frequencies were within 1.6% and nine in ten within 7%, soft ones worst, but no intensity was compared with a measurement; none of those tests was on a magnet."}, "notes": ["In our tests HSE06's electronic permittivity was 5% below the measured one in MnO, and 7 to 25% below PBEsol+U's in four oxides.", "By symmetry, the optical modes are 3B1 + 9B2, seen in Raman spectra alone; 8A1 + 14E, seen in both Raman and infrared spectra; and 3A2, seen in neither.", "Only a few kinds of bond are examined in naming a mode's motion, so it may also stretch others.", "The lines are at their harmonic, transverse frequencies. Stability away from Γ wasn't calculated. Intensities are areas, averaged over directions and for a mole of the formula as it's written. A relative one has the largest as 100, and is null where symmetry forbids the line. Brackets give the direction of the field that is absorbed. Only the main shares of the kinetic energy are given.", "The remaining notes are on the crystal's structure and ground state.", "r²SCAN+U can choose the wrong magnetic order, or give one to a crystal that really has none."], "caution": "The crystal's structure or ground state is in some doubt; see the notes after the results.", "structure": {"cell": {"a": 4.777, "c": 9.474}, "sites": [["Mg", "2a", 0, 0, 0], ["Ni", "2a", 0, 0, 0.3347], ["Pd", "2a", 0, 0, 0.6672], ["F", "4c", 0.1824, 0.1824, 0.1665], ["F", "4c", 0.2031, 0.2031, 0.8461], ["F", "4c", 0.2052, 0.2052, 0.4895]], "relaxed_in": "r²SCAN+U (U = 2.4 eV on Ni)", "starting_structure": "a calculated one from the Alexandria database"}, "values": {"infrared_active_lines": 22, "strongest_line_cm-1": 435, "its_intensity_km_per_mol": 916, "total_intensity_km_per_mol": 2217, "highest_polar_longitudinal_frequency_cm-1": 555, "lines": [{"frequency_cm-1": 53, "symmetry": "B1", "relative_intensity": null, "raman_active": true, "kinetic_energy": "F 100%"}, {"frequency_cm-1": 98, "symmetry": "E (⊥ c)", "relative_intensity": 0, "raman_active": true, "kinetic_energy": "Pd 70%, F 17%"}, {"frequency_cm-1": 112, "symmetry": "E (⊥ c)", "relative_intensity": 0, "raman_active": true, "kinetic_energy": "F 51%, Ni 30%, Mg 16%"}, {"frequency_cm-1": 132, "symmetry": "B2", "relative_intensity": null, "raman_active": true, "kinetic_energy": "Pd 68%, F 19%"}, {"frequency_cm-1": 134, "symmetry": "A2", "relative_intensity": null, "raman_active": false, "kinetic_energy": "F 100%"}, {"frequency_cm-1": 142, "symmetry": "A2", "relative_intensity": null, "raman_active": false, "kinetic_energy": "F 100%"}, {"frequency_cm-1": 161, "symmetry": "E (⊥ c)", "relative_intensity": 1, "raman_active": true, "kinetic_energy": "F 68%, Pd 25%"}, {"frequency_cm-1": 188, "symmetry": "B1", "relative_intensity": null, "raman_active": true, "kinetic_energy": "F 100%"}, {"frequency_cm-1": 189, "symmetry": "E (⊥ c)", "relative_intensity": 2, "raman_active": true, "kinetic_energy": "F 64%, Ni 16%, Pd 15%"}, {"frequency_cm-1": 196, "symmetry": "B2", "relative_intensity": null, "raman_active": true, "kinetic_energy": "Ni 56%, F 29%"}, {"frequency_cm-1": 197, "symmetry": "E (⊥ c)", "relative_intensity": 4, "raman_active": true, "kinetic_energy": "F 80%"}, {"frequency_cm-1": 220, "symmetry": "A1 (∥ c)", "relative_intensity": 0, "raman_active": true, "kinetic_energy": "Pd 51%, Ni 30%, F 16%"}, {"frequency_cm-1": 223, "symmetry": "E (⊥ c)", "relative_intensity": 15, "raman_active": true, "kinetic_energy": "F 48%, Ni 42%"}, {"frequency_cm-1": 246, "symmetry": "B1", "relative_intensity": null, "raman_active": true, "kinetic_energy": "F 100%"}, {"frequency_cm-1": 248, "symmetry": "A2", "relative_intensity": null, "raman_active": false, "kinetic_energy": "F 100%"}, {"frequency_cm-1": 262, "symmetry": "B2", "relative_intensity": null, "raman_active": true, "kinetic_energy": "F 57%, Mg 36%"}, {"frequency_cm-1": 277, "symmetry": "E (⊥ c)", "relative_intensity": 2, "raman_active": true, "kinetic_energy": "F 45%, Mg 37%"}, {"frequency_cm-1": 296, "symmetry": "E (⊥ c)", "relative_intensity": 0, "raman_active": true, "kinetic_energy": "F 84%"}, {"frequency_cm-1": 308, "symmetry": "A1 (∥ c)", "relative_intensity": 8, "raman_active": true, "kinetic_energy": "F 42%, Ni 32%, Mg 20%"}, {"frequency_cm-1": 315, "symmetry": "E (⊥ c)", "relative_intensity": 11, "raman_active": true, "kinetic_energy": "Mg 49%, Ni 22%, F 19%"}, {"frequency_cm-1": 334, "symmetry": "E (⊥ c)", "relative_intensity": 0, "raman_active": true, "kinetic_energy": "F 89%"}, {"frequency_cm-1": 352, "symmetry": "A1 (∥ c)", "relative_intensity": 31, "raman_active": true, "kinetic_energy": "F 84%"}, {"frequency_cm-1": 353, "symmetry": "E (⊥ c)", "relative_intensity": 0, "raman_active": true, "kinetic_energy": "F 72%, Mg 20%", "motion": "stretches Mg–F and Ni–F"}, {"frequency_cm-1": 361, "symmetry": "B2", "relative_intensity": null, "raman_active": true, "kinetic_energy": "F 95%"}, {"frequency_cm-1": 364, "symmetry": "A1 (∥ c)", "relative_intensity": 16, "raman_active": true, "kinetic_energy": "F 83%, Ni 17%", "motion": "stretches Ni–F"}, {"frequency_cm-1": 381, "symmetry": "B2", "relative_intensity": null, "raman_active": true, "kinetic_energy": "F 79%"}, {"frequency_cm-1": 395, "symmetry": "E (⊥ c)", "relative_intensity": 4, "raman_active": true, "kinetic_energy": "F 83%", "motion": "stretches Ni–F"}, {"frequency_cm-1": 395, "symmetry": "A1 (∥ c)", "relative_intensity": 0, "raman_active": true, "kinetic_energy": "F 99%"}, {"frequency_cm-1": 409, "symmetry": "A1 (∥ c)", "relative_intensity": 31, "raman_active": true, "kinetic_energy": "Mg 52%, F 48%", "motion": "stretches Mg–F"}, {"frequency_cm-1": 419, "symmetry": "E (⊥ c)", "relative_intensity": 13, "raman_active": true, "kinetic_energy": "F 70%, Mg 26%", "motion": "stretches Mg–F and Ni–F"}, {"frequency_cm-1": 426, "symmetry": "B2", "relative_intensity": null, "raman_active": true, "kinetic_energy": "F 95%"}, {"frequency_cm-1": 435, "symmetry": "E (⊥ c)", "relative_intensity": 100, "raman_active": true, "kinetic_energy": "F 73%, Mg 21%", "motion": "stretches Mg–F"}, {"frequency_cm-1": 464, "symmetry": "B2", "relative_intensity": null, "raman_active": true, "kinetic_energy": "F 76%", "motion": "stretches Ni–F"}, {"frequency_cm-1": 475, "symmetry": "A1 (∥ c)", "relative_intensity": 0, "raman_active": true, "kinetic_energy": "F 96%", "motion": "stretches Ni–F and Mg–F"}, {"frequency_cm-1": 513, "symmetry": "A1 (∥ c)", "relative_intensity": 0, "raman_active": true, "kinetic_energy": "F 94%"}, {"frequency_cm-1": 515, "symmetry": "B2", "relative_intensity": null, "raman_active": true, "kinetic_energy": "F 83%, Mg 15%", "motion": "stretches Ni–F and Mg–F"}, {"frequency_cm-1": 529, "symmetry": "B2", "relative_intensity": null, "raman_active": true, "kinetic_energy": "F 66%, Mg 29%", "motion": "stretches Mg–F"}]}, "ground_state": {"method": "r²SCAN+U", "program": "dft", "energy_above_hull_meV_per_atom": 20, "magnetic_order": "antiferromagnetic"}, "notes_on_the_results": {"notes": ["The Born charges, as means over directions and each element's atoms, are 2.18 for Mg, 2.16 for Ni, 2.26 for Pd and −1.10 for F. A line's dipole needn't follow from the mean Born charges, since their principal values run from −1.70 to −0.61 for F.", "The remaining notes are on the crystal's structure and ground state.", "The crystal has moments on Pd, which has no U, and in our tests on such compounds the gap in r²SCAN+U was typically a third of HSE06's."]}, "run_times": {"this_property": ["r²SCAN+U finite-difference Γ-point phonons with their ground state (18 atoms, 64 k-points, spin-polarised): 8.0 min on 16 vCPUs (Intel Xeon).", "r²SCAN+U single point with Berry-phase polarisation, 7 runs (18 atoms, 108 k-points, spin-polarised): 52 s to 1.7 min each on 4 vCPUs (Intel Xeon), summing to 8.4 min.", "r²SCAN+U single point with Berry-phase polarisation, 15 runs (18 atoms, 108 k-points, spin-polarised): 19 to 46 s each on 16 vCPUs (Intel Xeon), summing to 7.7 min.", "HSE06 single point (18 atoms, 18 k-points, spin-polarised): 34 s on 16 vCPUs (Intel Xeon).", "HSE06 DFPT permittivity and Born charges with their ground state (18 atoms, 18 k-points, further k-points of its own for the field's response, spin-polarised): 10 min on 16 vCPUs (Intel Xeon).", "Together these used 7.5 vCPU-hours."]}}